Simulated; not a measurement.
{"formula": "K2TlCaBr5", "space_group": "Cmc2_1", "property": "electric field gradients and quadrupole couplings", "method": {"name": "r²SCAN+rVV10", "program": "dft", "known_error": "In our tests on 74 crystals, 83 quadrupole couplings of various elements lay typically 10% from the measured ones, and within 25% four times in five, though small ones can be far off."}, "notes": ["The gradients are for atoms at rest. Vzz is the tensor's principal value of largest size. A coupling is the size of eQVzz/h, for the isotope's tabulated quadrupole moment Q (Stone, IAEA, INDC(NDS)-0833, 2021). A site's number counts its element's sites in the structure's order.", "Spin–orbit coupling is left out, which can move the gradients at and beside Tl. In our tests it moved some heavy elements' by next to nothing, and Bi's in Bi₂Se₃ by over half.", "We haven't compared a gradient at Tl with measurement, so the known error doesn't cover it.", "The remaining notes are on the crystal's structure and ground state.", "Without spin–orbit coupling, the gap in r²SCAN+rVV10 of a halide of Tl or Pb is typically about 10% too narrow.", "With spin–orbit coupling a gap in r²SCAN+rVV10 is usually too narrow, so it needn't be nearer the real one than the gap without."], "caution": "Some of these results are doubtful; see the notes after them.", "values": {"sites": {"K1": {"Vzz_1e21_V_per_m2": -1.46, "asymmetry": 0.94, "isotope": "39K", "quadrupole_coupling_size_MHz": 2.14, "highest_NQR_line_MHz": 1.21}, "K2": {"Vzz_1e21_V_per_m2": -1.65, "asymmetry": 0.02, "isotope": "39K", "quadrupole_coupling_size_MHz": 2.41, "highest_NQR_line_MHz": 1.21}, "Tl": {"Vzz_1e21_V_per_m2": -15.0, "asymmetry": 0.22}, "Ca": {"Vzz_1e21_V_per_m2": 0.99, "asymmetry": 0.75, "isotope": "43Ca", "quadrupole_coupling_size_MHz": 0.976, "highest_NQR_line_MHz": 0.197}, "Br1": {"Vzz_1e21_V_per_m2": 5.09, "asymmetry": 0.81, "Vzz_axis": "at 50° to its shortest bond (to Ca)", "isotope": "79Br", "quadrupole_coupling_size_MHz": 38.0, "highest_NQR_line_MHz": 21.0}, "Br2": {"Vzz_1e21_V_per_m2": -4.88, "asymmetry": 0.75, "Vzz_axis": "at 71° to its shortest bond (to Ca)", "isotope": "79Br", "quadrupole_coupling_size_MHz": 36.4, "highest_NQR_line_MHz": 19.9}, "Br3": {"Vzz_1e21_V_per_m2": 2.2, "asymmetry": 0.57, "Vzz_axis": "along a", "isotope": "79Br", "quadrupole_coupling_size_MHz": 16.4, "highest_NQR_line_MHz": 8.62}, "Br4": {"Vzz_1e21_V_per_m2": 5.32, "asymmetry": 0.73, "Vzz_axis": "towards a neighbouring Ca", "isotope": "79Br", "quadrupole_coupling_size_MHz": 39.7, "highest_NQR_line_MHz": 21.6}, "Br5": {"Vzz_1e21_V_per_m2": 2.13, "asymmetry": 0.16, "Vzz_axis": "at 82° to its shortest bond (to Tl)", "isotope": "79Br", "quadrupole_coupling_size_MHz": 15.9, "highest_NQR_line_MHz": 7.97}}}, "structure": {"cell": {"a": 4.326, "b": 19.318, "c": 15.279}, "sites": [["K", "4a", 0, 0.0665, 0], ["K", "4a", 0, 0.1335, 0.3418], ["Tl", "4a", 0, 0.4415, 0.1976], ["Ca", "4a", 0, 0.2454, 0.6], ["Br", "4a", 0, 0.102, 0.558], ["Br", "4a", 0, 0.2363, 0.9715], ["Br", "4a", 0, 0.2765, 0.2262], ["Br", "4a", 0, 0.3885, 0.6526], ["Br", "4a", 0, 0.4896, 0.8834]], "relaxed_in": "r²SCAN+rVV10", "starting_structure": "a calculated one from the Alexandria database"}, "ground_state": {"method": "r²SCAN+rVV10", "program": "dft", "energy_above_hull_meV_per_atom": 65, "magnetic_order": "none"}, "notes_on_the_results": {"notes": ["By Löwdin's projections, Br1's p orbital along the axis of Vzz holds 1.81 electrons, and the two across it 1.84 each on average; Br2's p orbital along the axis of Vzz holds 1.89 electrons, and the two across it 1.85 each on average; Br4's p orbital along the axis of Vzz holds 1.81 electrons, and the two across it 1.91 each on average. These counts move charge from anions to cations, so they compare only between sites with like neighbours, and to about 0.03 electron. In our tests an imbalance of under 0.2 electron followed the gradient poorly.", "Where the asymmetry is near 1, Vzz's sign and axis say little.", "The remaining notes are on the crystal's structure and ground state.", "The crystal's relaxation moved far from the starting structure."]}, "run_times": {"this_property": ["r²SCAN+rVV10 single point with electric field gradients (18 atoms, 80 k-points): 21 s on 16 vCPUs (Intel Xeon).", "r²SCAN+rVV10 single point (18 atoms, 80 k-points): 12 s on 16 vCPUs (AMD EPYC).", "Together these used 8.8 vCPU-minutes."]}}